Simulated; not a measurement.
{"formula": "Cs4CaSn3Cl12", "space_group": "Im-3m", "property": "refractive index and optical absorption", "method": {"name": "r²SCAN with spin–orbit coupling, by independent particles, with the shift that would give HSE06's gap without the coupling, and without excitons, local fields or phonons", "program": "dft", "known_error": "In our tests it missed 15 measured gaps of compounds of Tl, Pb or Bi by 0.4 eV on average, mostly too low, and eight refractive indices were 4% too high."}, "notes": ["Each transition is smeared by 0.1 eV, which limits how well an onset is placed.", "If this is a halide perovskite, its gap with the coupling is far too narrow: in our tests by 0.5 eV with germanium, and in static cubic cells by 1.1 to 2.1 with tin and 1.5 with lead.", "The remaining notes are on the crystal's structure and ground state.", "The gap of a halide in r²SCAN+rVV10 is typically 25 to 35% too narrow, by our tests.", "With spin–orbit coupling a gap in r²SCAN+rVV10 is usually too narrow, so it needn't be nearer the real one than the gap without."], "caution": "Some of these results are doubtful; see the notes after them.", "structure": {"cell": {"a": 10.986}, "sites": [["Cs", "8c", 0.25, 0.25, 0.25], ["Ca", "2a", 0, 0, 0], ["Sn", "6b", 0, 0.5, 0.5], ["Cl", "12d", 0.25, 0, 0.5], ["Cl", "12e", 0.2454, 0, 0]], "relaxed_in": "r²SCAN+rVV10", "starting_structure": "a calculated one from the Alexandria database"}, "values": {"refractive_index_at_long_wavelengths": 2.0, "electronic_permittivity": 3.99, "refractive_index_at_589_nm": 2.25, "abbe_number": null, "onset_of_direct_absorption_at_1_per_μm_eV": 2.19, "onset_above_band_gap_eV": 0.11, "onset_of_direct_absorption_at_10_per_μm_eV": 2.78, "direct_absorption_at_589_nm_per_μm": 0.46, "efficiency_of_an_ideal_solar_cell_0.5_μm_thick_by_direct_absorption_percent": 17.9}, "ground_state": {"method": "r²SCAN+rVV10", "program": "dft", "energy_above_hull_meV_per_atom": 30, "magnetic_order": "none"}, "notes_on_the_results": {"notes": ["Every transition is moved up by 0.39 eV, which without the coupling would make the least direct gap 2.38 eV, as in HSE06. The coupling narrows r²SCAN's least direct gap by 0.30 eV, to 1.69 eV, which the shift makes 2.08 eV. It narrows r²SCAN's band gap by 0.30 eV, and the same change turns the 2.38 eV in HSE06 into 2.08 eV. The calculated cell is nearly 4 copies of a smaller one, whose bands it folds together, so the least direct gap here may be an indirect gap of that smaller cell.", "Up to 9 eV, the mean ε₂, smoothed by 0.1 eV, has peaks of 5.1 at 3.2 eV, 2.8 at 6.4 eV and 3.3 at 8.0 eV.", "Light of 589 nm lies above the direct gap, so the index there is the real part of a complex one, which we haven't tested and which can change fast with the wavelength. The index rises by 0.3051 from 656 to 486 nm, for an Abbe number of 4.1, which doesn't count, since the crystal absorbs at or near those wavelengths.", "Sunlight (AM1.5G) offers 13.0 mA/cm² above the band gap of 2.08 eV, of which a film 500 nm thick on a mirror, with no reflection at its front, absorbs 11.0. With only the radiative loss of a perfect absorber with that gap, a film's efficiency would be 17.9%.", "Without the coupling, by the same functional and shift, absorption would reach 1 per μm at 2.38 eV, which is at its band gap of 2.38 eV; the index at 589 nm would be 2.20; a film's efficiency would be 14.3%."]}, "run_times": {"this_property": ["r²SCAN single point, 2 runs (20 atoms): 13 s (3×3×3 k-mesh) and 23 s (4×4×4 k-mesh) on 4 vCPUs (Intel Xeon).", "r²SCAN single point with band energies (20 atoms, 3×3×3 k-mesh, bands at 22 k-points): 11 s on 16 vCPUs (Intel Xeon).", "r²SCAN single point with band energies (20 atoms, 3×3×3 k-mesh, bands at 11 k-points): 29 s on 4 vCPUs (Intel Xeon).", "HSE06 single point with band energies (20 atoms, 3×3×3 k-mesh, bands at 2 k-points): 65 s on 16 vCPUs (Intel Xeon).", "r²SCAN+SOC single point with band energies (20 atoms, 3×3×3 k-mesh, with a search for the band edges over many further k-points): 35 s on 16 vCPUs (Intel Xeon).", "r²SCAN+SOC single point with independent-particle optics (20 atoms, 3×3×3 k-mesh, 15×15×15 k-mesh for the optics, 410 bands): 14 min on 16 vCPUs (Intel Xeon).", "r²SCAN single point with independent-particle optics (20 atoms, 3×3×3 k-mesh, 15×15×15 k-mesh for the optics, 205 bands): 87 s on 16 vCPUs (Intel Xeon).", "r²SCAN single point with independent-particle optics (20 atoms, 3×3×3 k-mesh, 205 bands, k·p interpolation between the k-points): 92 s on 4 vCPUs (Intel Xeon).", "Together these used 4.8 vCPU-hours."]}}